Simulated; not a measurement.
{"formula": "CaNi2O4", "space_group": "I4_1/amd", "property": "lattice thermal conductivity", "of": {"temperature_K": 300}, "method": {"name": "harmonic phonons by finite displacements in r²SCAN+U", "program": "Our DFT code for the forces and phonopy 4.13 for the interpolation, with our own scripts for the force constants and sums", "known_error": "In our tests of r²SCAN, 11 of 136 crystals with a measured structure had an imaginary mode, and in 7 crystals whose lowest mode was at 20i to 73i cm⁻¹, VASP's lay within 9 cm⁻¹ of it."}, "notes": ["Wavevectors q are in the reciprocal axes of the conventional cell.", "The remaining notes are on the crystal's structure and ground state.", "In our tests on oxides, the gap in r²SCAN with a U missed measured ones by 0.5 eV on average, and was about as often too wide as too narrow.", "r²SCAN+U can choose the wrong magnetic order, or give one to a crystal that really has none."], "caution": "The crystal's structure or ground state is in some doubt; see the notes after the results.", "values": {"conductivity_W_per_m_K": null}, "structure": {"origin_choice": 2, "cell": {"a": 5.696, "c": 9.745}, "sites": [["Ca", "4a", 0, 0.75, 0.125], ["Ni", "8d", 0, 0, 0.5], ["O", "16h", 0, 0.0328, 0.2747]], "relaxed_in": "r²SCAN+U (U = 2.4 eV on Ni)", "starting_structure": "a calculated one from the Materials Project"}, "ground_state": {"method": "r²SCAN+U", "program": "our DFT code", "energy_above_hull_meV_per_atom": 99, "magnetic_order": "ferromagnetic"}, "notes_on_the_results": {"notes": ["No conductivity was calculated, since the Boltzmann equation needs every phonon to be real.", "There are imaginary modes at 1 of the 4 wavevectors that were calculated. The lowest calculated mode is 65i cm⁻¹ at the zone-boundary point q = (0, 0, 1). It has 40% of its kinetic energy on O, 37% on Ni and 23% on Ca, and moves the atoms mostly perpendicular to c. So the crystal would distort at 0 K, unless zero-point motion prevents it. Heat can make such a structure stable, which harmonic phonons can't show.", "The remaining notes are on the crystal's structure and ground state.", "Another structure of this formula, one from the Materials Project in space group Pnma, lies 90 meV per atom below the crystal.", "The gap depends on the magnetic order: on the k-points of the final runs in r²SCAN+U, an order with opposed spins at +3.0 meV per Ni has a gap about 0.4 eV wider than the given order's."]}, "run_times": {"this_property": ["Our DFT code, r²SCAN+U single point, 35 runs (spin-polarised): from 20 s (14 atoms, 8×8×8 k-mesh) to 3.0 min (28 atoms, 256 k-points) on 16 vCPUs, summing to 50 min.", "Our DFT code, PBEsol+U single point, 6 runs (14 atoms, spin-polarised): from 6 s (32 k-points, light settings) to 22 s (256 k-points) on 4 vCPUs (Intel Xeon), summing to 71 s.", "Our DFT code, PBEsol+U search for the lowest filling of the orbitals, 2 runs (14 atoms, 16 k-points, spin-polarised, light settings): 5 to 10 s each on 4 vCPUs (Intel Xeon).", "Our DFT code, PBEsol+U relaxation (14 atoms, 5×5×5 k-mesh, spin-polarised, 6 steps): 25 s on 4 vCPUs (Intel Xeon).", "Our DFT code, PBEsol+U single point with band energies (14 atoms, 245 k-points, bands at 93 k-points, spin-polarised): 8 s on 16 vCPUs (AMD EPYC).", "Our DFT code, PBEsol+U single point with band energies, 2 runs (14 atoms, 245 k-points, spin-polarised): 19 s (bands at 21 k-points) and 19 s (bands at 15 k-points) on 4 vCPUs (Intel Xeon).", "Our DFT code, PBEsol+U DFPT permittivity and Born charges with their ground state (14 atoms, 245 k-points, further k-points of its own for the field's response, spin-polarised): 1.8 min on 16 vCPUs (Intel Xeon).", "phonopy, phonon spectrum and thermal properties from given force constants (14 atoms): 8 s on 4 vCPUs (Intel Xeon).", "phonopy, phonon density of states from given force constants (14 atoms): 4 s on 4 vCPUs (Intel Xeon).", "Together these used 14 vCPU-hours."]}}